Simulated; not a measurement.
{"formula": "Rb8As2Se", "space_group": "Immm", "property": "effective masses", "method": {"name": "r²SCAN+rVV10 without spin–orbit coupling or phonons, as the bare bands' conductivity masses, averaged over each edge's carriers at 300 K", "program": "The DFT code and BoltzTraP2 26.3.1", "known_error": "In our tests against HSE06 with spin–orbit coupling, r²SCAN's mean masses were 8% off for the electrons of 12 semiconductors and 13% off for the holes of nine, which were mostly too light."}, "notes": ["A carrier's mass is the harmonic mean over directions.", "The distance to the next band is the least at one k-point, among the states within 0.1 eV of the edge.", "Coordinates of k are in the reciprocal axes of the conventional cell."], "caution": "The crystal's structure or ground state is in some doubt; see the notes after the results.", "structure": {"cell": {"a": 5.794, "b": 8.285, "c": 17.538}, "sites": [["Rb", "4g", 0, 0.2744, 0], ["Rb", "4i", 0, 0, 0.1836], ["Rb", "8l", 0, 0.2358, 0.3497], ["As", "4j", 0.5, 0, 0.3201], ["Se", "2b", 0, 0.5, 0.5]], "relaxed_in": "r²SCAN+rVV10", "starting_structure": "a calculated one from the Alexandria database"}, "values": {"electron_mass_mₑ": 0.22, "electron_masses_by_direction_mₑ": {"along a": 0.2, "along c": 0.22, "along b": 0.23}, "electron_density_of_states_mass_mₑ": 0.21, "effective_density_of_conduction_states_at_300_K_per_cm3": 2.3e+18, "conduction_bottom_at": "Γ", "distance_to_the_next_conduction_band_eV": 1.17, "hole_mass_mₑ": 2.6, "hole_masses_by_direction_mₑ": {"along a": 2.1, "along b": 2.3, "along c": 3.9}, "hole_density_of_states_mass_mₑ": 3.2, "effective_density_of_valence_states_at_300_K_per_cm3": 1.4e+20, "valence_top_at": "near k = (0.38, 0, 1)", "distance_to_the_next_valence_band_eV": 0.01}, "ground_state": {"method": "r²SCAN+rVV10", "program": "dft", "energy_above_hull_meV_per_atom": 10, "magnetic_order": "none"}, "notes_on_the_results": {"notes": ["The remaining notes are on the crystal's structure and ground state.", "At its size, the gap in r²SCAN+rVV10 is typically 20 to 40% too narrow, by our tests, and can be under half the real one."]}, "run_times": {"this_property": ["r²SCAN+rVV10 single point with band energies, 6 runs (11 atoms, 72 k-points): from 11 s (bands at 186 k-points) to 20 s (bands at 320 k-points) on 16 vCPUs, summing to 90 s.", "r²SCAN+rVV10 single point with band energies (11 atoms, 72 k-points, bands at 1 k-point): 30 s on 4 vCPUs (Intel Xeon).", "BoltzTraP2, band interpolation and Boltzmann transport (11 atoms, 6 bands, 412 irreducible k-points): 10 s on 4 vCPUs (AMD EPYC).", "Together these used 27 vCPU-minutes."]}}